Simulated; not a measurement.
{"step": "NH3* + Cl* → NH2* + HCl*", "face": "NiSi(010)", "about": "Part of a network of reactions for the thermal atomic layer deposition of NiSi on itself. The slab was cut from the crystal at rev-vdW-DF2's lattice (a = 5.156, b = 3.364, c = 5.600 Å), and is 6.7 Å thick, with its lowest 40% of atoms held and Ni and Si outermost. In rev-vdW-DF2 its surface energy is 16% above that of the lowest face that was tried, (111), at chemical potentials midway between those of the film's equilibria with its two neighbouring solids. In rev-vdW-DF2's tests of this slab with Cl, CO and an adatom, a finer k-mesh than the energies' moved an energy of adsorption by up to 0.01 eV (0.9%), a wider cell (where the site was the same) by 0.05 eV (3.9%), and more held layers by 0.03 eV (2.3%), where the percentages are of those energies' mean size. Large adsorbates in the wide cell also shift the top atoms sideways, by up to 0.5 Å, which those tests don't cover. ", "method": "Plane-wave PAW DFT in our DFT code. rev-vdW-DF2 made the structures and vibrations, from starts that learned potentials proposed, and r²SCAN+rVV10, optB88-vdW and RPBE are single points on those structures. optB88-vdW is close kin to rev-vdW-DF2, so their agreement shows little, and RPBE has no dispersion, so it binds large fragments too weakly. A star marks what is adsorbed. Each fragment is alone in its cell on a clean face, where a film that grows is crowded and rough. Energies are electronic, with no zero-point energy unless they say so. The slab is Ni40Si40, with its lowest 32 atoms held, in a cell of 1.16 nm² by 22.5 Å, with a dipole correction. Its k-mesh is 2×2 shifted for structures and 3×3 shifted for energies, which are extrapolated from a Gaussian smearing of 0.2 eV. Each energy had a search for lower electronic states. rev-vdW-DF2's also tested for a magnet, and the other methods have spin only where it found one. Wavenumbers are with the slab held still, so by the reduced mass the stretch of a bond to one of its atoms is too low, by up to about half where that atom is much the lighter. Reactants and products are each at their lowest found, and apart, from runs that aren't among those timed here. Atoms count as bonded within 1.22 times the sum of their covalent radii plus 0.1 Å, and hollows of different stacking aren't told apart.", "search": "The learned potential PET-MAD began 18 scans and 40 guesses with the bonds half made, and refined the lowest, which it also tried at 24 other places. Another learned potential climbed from 32 copies of the lowest tops. DFT tried 4 of the lowest paths, and a lower one may exist. Moves between sites and conformers are taken to be faster than the step. One calculator jumped between all these structures, which is the likely cause of any warning on its trajectory's energy.", "known_errors": ["Against 15 barriers of small molecules on Ru, Rh, Ir and NiAl, derived from measurements (three are those of functionals that match molecular beams, one of them RPBE), the mean absolute error was 0.41 eV (46% of the mean size) in rev-vdW-DF2, 0.50 (55%) in r²SCAN+rVV10, 0.35 (39%) in optB88-vdW and 0.16 (18%) in RPBE. On average rev-vdW-DF2 put the 7 from the gas 0.56 eV (77%) too low, the 5 splittings on the surface 0.29 eV (31%) too low and the 3 recombinations 0.28 eV (22%) too high. In rev-vdW-DF2, 29 differences between them of over 0.2 eV (0.87 on average) were 58% off, and 86% had the right sign. So rev-vdW-DF2 missed our pass mark (0.2 eV and 25%, with differences under 50% off and 85% right in sign). RPBE met it. Trends between faces are barely tested. No measured case had a halogen, a precursor or a large ligand, or was on Mo or a silicide.", "A random 162 steps were searched again on PET-MAD alone, about three times as hard and from another seed. In rev-vdW-DF2 its top was over 0.1 eV lower (about 14% of a typical barrier) in 24, and that much higher in 11. Only 10 of the lower ones were converged saddles that lead to the products, and those were at most 0.5 eV lower.", "As a test of the program alone, VASP made r²SCAN+rVV10 single points on the same structures for 1099 steps of smaller fragments without spin. Its barriers differed from our DFT code's by a mean 0.004 eV (0.6% of their mean size), and by at most 0.03."], "outcome": "The top is a saddle that was converged on DFT's forces, with a negative curvature along its mode. DFT relaxations from its two sides gave the structures before and after it. Those could stop at 0.05 eV/Å, so either may be a shelf and no true minimum.", "top_above_the_reactants_eV": {"rev-vdW-DF2": 1.38, "r²SCAN+rVV10": 1.54, "optB88-vdW": 1.32, "RPBE": 1.21, "range": "0.33 eV, 24% of their mean size (0.22 eV without RPBE)"}, "reaction_energy_eV": {"rev-vdW-DF2": 1.24, "r²SCAN+rVV10": 1.42, "optB88-vdW": 1.21, "RPBE": 1.22, "range": "0.21 eV, 17% of their mean size (0.21 eV without RPBE)", "signs": "agree"}, "rates": {"about": "By transition-state theory, at kT/h over the highest in free energy of the top and the two sides, with no tunnelling, diffusion or count of equivalent paths. Where two fragments meet, a constant is per site, and is to be multiplied by both coverages. The adsorbate's atoms vibrate harmonically on a rigid slab, with imaginary modes and those under 50 cm⁻¹ raised to that, which understates the entropy of what is loosely bound.", "°C": [200, 300, 400], "forward": {"rev-vdW-DF2_zero_point_change_to_the_top_eV": -0.19, "rev-vdW-DF2_prefactor_over_the_top_at_300_°C_per_s": "1.2e+14", "log10_rate_constant_per_s": {"rev-vdW-DF2": [1.3, 3.6, 5.3], "r²SCAN+rVV10": [-0.4, 2.2, 4.1], "optB88-vdW": [1.9, 4.2, 5.8], "RPBE": [2.3, 4.4, 5.9], "range": [2.7, 2.2, 1.8], "range_without_RPBE": [2.3, 2.0, 1.7]}}, "backward": {"rev-vdW-DF2_zero_point_change_to_the_top_eV": -0.04, "rev-vdW-DF2_prefactor_over_the_top_at_300_°C_per_s": "2.5e+13", "log10_rate_constant_per_s": {"rev-vdW-DF2": [12.3, 12.5, 12.7], "r²SCAN+rVV10": [12.5, 12.7, 12.9], "optB88-vdW": [12.6, 12.8, 13.0], "RPBE": [13.0, 13.1, 13.1], "range": [0.7, 0.6, 0.4], "range_without_RPBE": [0.3, 0.3, 0.3]}}}, "in_rev-vdW-DF2": {"apart": {"NH3*": "N to 1 Si", "Cl*": "Cl to 1 Si", "HCl*": "no bond to the slab", "NH2*": "N to 2 Si"}, "along_the_path": {"before": {"eV_against_the_top_on_the_structures_mesh": -1.49, "parting_N1–H2_Å": 1.04, "forming_H2–Cl5_Å": 2.17, "bonded": "N to 1 Si; Cl to 1 Si"}, "top": {"eV_against_the_top_on_the_structures_mesh": 0.0, "parting_N1–H2_Å": 2.65, "forming_H2–Cl5_Å": 1.31, "bonded": "N to 1 Si"}, "after": {"eV_against_the_top_on_the_structures_mesh": -0.06, "parting_N1–H2_Å": 3.4, "forming_H2–Cl5_Å": 1.32, "bonded": "N to 1 Si"}}, "at_the_top": {"bonds_to_the_slab_Å": {"N1–Si(s)": [1.73]}, "own_bonds_Å": {"N1–H3": 1.02, "N1–H4": 1.02, "H2–Cl5": 1.31}, "bader_charge_e": -0.8, "bader_charges_e": {"N1": -1.5, "H2": 0.26, "H3": 0.38, "H4": 0.38, "Cl5": -0.32}, "work_function_eV": {"clean": 5.01, "with_it": 4.98}, "largest_move_of_a_slab_atom_Å": 0.12, "wavenumbers_cm-1": "278i 20 34 48 137 160 219 303 412 639 747 1500 2604 3409 3515", "structure_Å": "N1 0.00 0.00 1.70; H2 1.67 -2.00 2.19; H3 -0.99 -0.04 1.92; H4 0.57 0.24 2.51; Cl5 1.77 -2.61 3.34; Si(s) 0.61 0.29 0.10"}}, "notes_on_the_results": {"doubts": ["The minimum just before the top, with the reactants side by side, lies 0.13 eV below them apart, so the barrier from there is that much higher."]}, "run_times": ["a search for a fragment's poses with the learned potential PET-MAD (84 atoms): 133 s on 16 vCPUs (AMD EPYC).", "a search for a step's saddles with the learned potential PET-MAD (85 atoms): 2,262 s on 16 vCPUs (Intel Xeon).", "rev-vdW-DF2 search for a saddle and its ends in our DFT code, with the learned potential PET-MAD choosing the steps, 2 runs (85 atoms): 528 to 692 s each on 16 vCPUs (AMD EPYC).", "rev-vdW-DF2 relaxation of a slab in our DFT code (80 atoms): 40 s on 16 vCPUs (Intel Xeon).", "rev-vdW-DF2 single point on a slab in our DFT code, with a search for lower electronic states, 3 runs (80 to 85 atoms): 25 to 352 s each on 16 vCPUs (AMD EPYC, Intel Xeon).", "r²SCAN+rVV10 single point on a slab in our DFT code, with a search for lower electronic states, 2 runs (80 to 85 atoms): 132 to 243 s each on 16 vCPUs (AMD EPYC, Intel Xeon).", "optB88-vdW single point on a slab in our DFT code, with a search for lower electronic states, 2 runs (80 to 85 atoms): 48 to 76 s each on 16 vCPUs (Intel Xeon).", "RPBE single point on a slab in our DFT code, with a search for lower electronic states, 2 runs (80 to 85 atoms): 28 to 63 s each on 16 vCPUs (AMD EPYC, Intel Xeon).", "searches for saddles and their ends with a learned potential, and not DFT (85 atoms): 42 s on one shared H100.", "rev-vdW-DF2 force constants of an adsorbate by finite differences in our DFT code (85 atoms): 852 s on 16 vCPUs (Intel Xeon)."]}